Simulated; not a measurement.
{"formula": "SbP5O14", "space_group": "Pnma", "property": "point defect", "of": {"defect": "Cl on O's site", "site": ["O", "8d", 0.0059, 0.6305, 0.156]}, "method": {"name": "r²SCAN supercell at one k-point, searched from several starting structures in PBEsol, corrected for its size, and set against HSE06's band edges", "program": "VASP 6.6.1, with our DFT code for the band edges and the permittivity, and pydefect 0.10.1 for the correction"}, "notes": ["The remaining notes are on the crystal's structure and ground state.", "The gap in r²SCAN is typically 20 to 30% too narrow, by our tests.", "With spin–orbit coupling a gap in r²SCAN is usually too narrow, so it needn't be nearer the real one than the gap without."], "caution": "Some of these results are doubtful; see the notes after them.", "structure": {"cell": {"a": 8.739, "b": 12.884, "c": 9.117}, "sites": [["Sb", "4c", 0.0207, 0.25, 0.083], ["P", "4c", 0.435, 0.25, 0.0056], ["P", "8d", 0.0029, 0.582, 0.2999], ["P", "8d", 0.248, 0.5652, 0.7721], ["O", "4c", 0.2768, 0.25, 0.9492], ["O", "4c", 0.4707, 0.25, 0.165], ["O", "8d", 0.0059, 0.6305, 0.156], ["O", "8d", 0.0296, 0.1536, 0.5641], ["O", "8d", 0.1248, 0.5026, 0.6755], ["O", "8d", 0.1511, 0.1161, 0.1617], ["O", "8d", 0.1559, 0.526, 0.3491], ["O", "8d", 0.1737, 0.6259, 0.8893]], "relaxed_in": "r²SCAN", "starting_structure": "a guess, made by putting other elements into another crystal's structure, and relaxing or resizing it with learned potentials"}, "values": {"host_band_gap_eV": 6.32, "stable_charges": [1, -1], "transition_levels": [{"charges": "+1/-1", "above_valence_band_eV": 3.26, "below_conduction_band_eV": 3.07}], "formation_energy_with_fermi_level_at_valence_band_top_eV": {"+1": -1.82, "0": 2.07, "-1": 4.69}, "formation_energy_with_fermi_level_in_mid_gap_eV": 1.34, "growth_for_these_energies": {"favours_the_defect": "most", "chemical_potentials_from_elements_at_0_K_eV": {"Cl": -1.2, "O": -2.97}, "in_equilibrium_with": ["Cl₂ gas at 1000 K and 1 bar", "elemental P", "solid Sb₂P₄O₁₃ (structure by analogy)"]}}, "ground_state": {"method": "r²SCAN", "program": "our DFT code", "energy_above_hull_meV_per_atom": 0, "magnetic_order": "none"}, "notes_on_the_results": {"notes": ["Charges from +1 to −1 were calculated, in a supercell of 80 atoms whose images lie 8.7 Å apart. There, at one mean-value k-point, away from Γ, VASP relaxed 13 defect structures with PBEsol, and then, with r²SCAN, the best at each charge that the defect held. A relaxation stops, often at its first step in the second functional, once it is predicted to gain under 4 meV more in the first or 8 meV in the second, and that gain is counted. One that runs out of steps may have up to 50 meV left. The size correction (after Kumagai and Oba) uses a static permittivity of 11 to 21 by axis. Of three sites it is on the one that is lowest at a charge of +1, by 0.07 and 1.56 eV in PBEsol. Its other charges were started only there, and on another site its levels may differ. Of the eight sites that O has, only three were calculated.", "Aligned by the mean electrostatic potential, HSE06's valence-band top lies 0.61 eV below r²SCAN's, and its conduction-band bottom 0.30 eV above r²SCAN's, whose gap is 5.41 eV with the supercell's settings. These values leave out spin–orbit coupling, which narrows the ground state's gap by 0.14 eV. Unless it is said below, a deep level stays put while those edges move, so its depth changes by that edge's shift.", "The level (+1/−1) takes more than one electron at once (negative U), and there the charge 0 lies 0.64 eV higher.", "At a charge of +1, it has 1 P at 1.91 Å, where O had 1 P at 1.45 Å, and lies 0.4 Å off the site. At a charge of −1, it has 1 Sb at 2.68 Å, 2 P at 2.82 to 3.19 Å and 8 O at 2.87 to 3.22 Å, where O had 1 P at 1.45 Å, 2 O at 2.57 to 2.84 Å and 1 Sb at 2.68 Å, and lies 2.0 Å off the site.", "Cl₂ and O₂ are taken as no richer than at 1000 K and 1 bar, and all else is at 0 K. With the Fermi level less than 1.82 eV above the valence-band top, or less than 1.63 eV below the conduction-band bottom, its energy is below zero, so it would form until it had pushed the Fermi level back.", "At a charge of −1 it has moved so far that it is really an interstitial beside a vacancy. Only the nearest neighbours are listed, so longer bonds may be left out. HSE06 often makes so wide a gap too narrow, by a few tenths of an eV or, in the widest, by over 2 eV, so levels may lie further from one edge or both than is given, and one just inside the true gap may be missed. The edges' error also passes into the formation energies of charged states, and of those with a shallow or localised carrier.", "The remaining notes are on the crystal's structure and ground state.", "The ground state's band edges weren't searched for again with spin–orbit coupling, so its gap with that may be too wide."], "on_the_method": {"known_error": "Twenty donors' levels were 0.15 eV from measured ones on average, but the seven deeper than 0.1 eV were 0.4 off and the worst 1.4; formation energies were 0.5 eV off for Schottky and Frenkel pairs, nearly all in halides, and a like calculation of neutral oxygen vacancies was 0.8 eV off."}}, "run_times": {"this_property": ["Our DFT code, r²SCAN single point (80 atoms, 12 k-points): 10 s on 16 vCPUs (AMD EPYC).", "Our DFT code, HSE06 single point with band energies (80 atoms, 4 k-points, bands at 2 k-points): 5.6 min on 32 vCPUs (Intel Xeon).", "Our DFT code, r²SCAN single point with band energies (80 atoms, 24 k-points, bands at 4 k-points): 55 s on 16 vCPUs (Intel Xeon).", "Our DFT code, r²SCAN DFPT Γ-point phonons, permittivity and Born charges with their ground state (80 atoms, 12 k-points, further k-points of its own for the field's response): 4.3 min on 16 vCPUs (AMD EPYC).", "pydefect, finite-size charge corrections, 12 runs: 3 to 4 s each on 4 vCPUs (AMD EPYC), summing to 38 s.", "Its runs, timed or not, include those on the perfect crystal, and any on an element, but not those behind its hull of competing phases."]}}